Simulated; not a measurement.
{"formula": "Cr4As3P", "space_group": "Pmm2", "property": "electric field gradients and quadrupole couplings", "method": {"name": "r²SCAN", "program": "dft", "known_error": "In our tests on 74 crystals, none a known magnet or with a U, 83 quadrupole couplings lay typically 10% from the measured ones, but small ones can be far off, and in four salts with nearly degenerate d orbitals Fe's Mössbauer splittings were mostly 1.6 to 3 times too large."}, "notes": ["The gradients are for atoms at rest. Vzz is the tensor's principal value of largest size. A coupling is the size of eQVzz/h, for the isotope's tabulated quadrupole moment Q (Stone, IAEA, INDC(NDS)-0833, 2021). A site's number counts its element's sites in the structure's order.", "The gradients are those of the magnetic state, whose order, uneven filling of the orbitals or slight distortion can give a site a gradient or an asymmetry that the structure's symmetry forbids. Where it makes a site's atoms differ, the largest is given. An NQR line leaves out the hyperfine field of that order, which would split it.", "The remaining notes are on the crystal's structure and ground state.", "r²SCAN puts the magnetic metals Cr, Fe and Co too low in energy beside many of their compounds, so one that has been made can seem unstable, most of all where that element is among its competing phases.", "r²SCAN can give a metal moments that are too large, or that the real one lacks, and can choose the wrong order.", "r²SCAN's large moments on Cr made several metals' volumes over 5% too large in our tests."], "caution": "Some of these results are doubtful; see the notes after them.", "values": {"sites": {"Cr1": {"Vzz_1e21_V_per_m2": -2.06, "asymmetry": 0.41, "isotope": "53Cr", "quadrupole_coupling_size_MHz": 7.47, "highest_NQR_line_MHz": 3.84}, "Cr2": {"Vzz_1e21_V_per_m2": -2.04, "asymmetry": 0.4, "isotope": "53Cr", "quadrupole_coupling_size_MHz": 7.38, "highest_NQR_line_MHz": 3.79}, "As1": {"Vzz_1e21_V_per_m2": -0.1, "asymmetry": 0.22, "Vzz_axis": "along c", "isotope": "75As", "quadrupole_coupling_size_MHz": 0.786, "highest_NQR_line_MHz": 0.396}, "As2": {"Vzz_1e21_V_per_m2": 2.12, "asymmetry": 0.08, "Vzz_axis": "along b", "isotope": "75As", "quadrupole_coupling_size_MHz": 15.9, "highest_NQR_line_MHz": 7.98}, "As3": {"Vzz_1e21_V_per_m2": 1.96, "asymmetry": 0.26, "Vzz_axis": "along b", "isotope": "75As", "quadrupole_coupling_size_MHz": 14.7, "highest_NQR_line_MHz": 7.43}, "P": {"Vzz_1e21_V_per_m2": -0.27, "asymmetry": 0.89}}}, "structure": {"cell": {"a": 3.683, "b": 5.629, "c": 6.252}, "sites": [["Cr", "2g", 0, 0.255, 0], ["Cr", "2h", 0.5, 0.2566, 0.4765], ["As", "1a", 0, 0, 0.3306], ["As", "1b", 0, 0.5, 0.6566], ["As", "1c", 0.5, 0, 0.8207], ["P", "1d", 0.5, 0.5, 0.1475]], "relaxed_in": "r²SCAN", "starting_structure": "a calculated one from the Open Quantum Materials Database"}, "ground_state": {"method": "r²SCAN", "program": "dft", "energy_above_hull_meV_per_atom": 10, "magnetic_order": "antiferromagnetic"}, "notes_on_the_results": {"notes": ["At As1, a coarser mesh of k-points changes the gradient by 16%.", "By Löwdin's projections, As1's p orbital along the axis of Vzz holds 1.30 electrons, and the two across it 1.31 each on average; As2's p orbital along the axis of Vzz holds 1.27 electrons, and the two across it 1.28 each on average; As3's p orbital along the axis of Vzz holds 1.27 electrons, and the two across it 1.29 each on average. These counts move charge from anions to cations, so they compare only between sites with like neighbours, and to about 0.03 electron. In our tests an imbalance of under 0.2 electron followed the gradient poorly.", "At Cr1, Cr2 and P, a coarser mesh of k-points may change the gradient by up to a quarter, or by 0.04 × 10²¹ V/m² where it is small.", "Where the asymmetry is near 1, Vzz's sign and axis say little.", "The remaining notes are on the crystal's structure and ground state.", "The crystal's relaxation moved far from the starting structure."]}, "run_times": {"this_property": ["r²SCAN single point with electric field gradients, 2 runs (16 atoms, spin-polarised): 59 s (360 k-points) and 1.8 min (720 k-points) on 16 vCPUs (Intel Xeon).", "r²SCAN single point (16 atoms, 360 k-points, spin-polarised): 2.0 min on 16 vCPUs (Intel Xeon).", "Together these used 76 vCPU-minutes."]}}